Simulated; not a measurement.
{"formula": "KEuHgSb", "space_group": "F-43m", "property": "band gap", "method": {"name": "HSE06, without phonons or spin–orbit coupling", "program": "our DFT code", "known_error": "In our tests on three rock-salt chalcogenides of divalent europium, HSE06's gap was 1 to 1.5 eV narrower than the measured one, and we have no test on its other compounds."}, "notes": ["The least direct gap is taken within one spin.", "With divalent europium this gap depends on the code: VASP's is usually about 0.3 eV narrower than our DFT code's.", "HSE06's band edges were sought on its k-mesh, at points where the ground state's bands lie at or near their edges, and where its own levels pointed to a narrower gap. So a place that symmetry doesn't fix is usually taken from those bands, and is only rough.", "HSE06 with spin–orbit coupling isn't set up here for magnets.", "Spin–orbit coupling, which is left out, may change this gap.", "Coordinates of k are in the reciprocal axes of the conventional cell.", "The remaining notes are on the crystal's structure and ground state.", "r²SCAN can make the volume of a compound of divalent Eu 5% too small.", "r²SCAN puts europium's filled 4f states too high, so the real gap may be much wider than r²SCAN's.", "The ground state's two gaps alone don't show whether spin–orbit coupling has inverted the bands.", "r²SCAN+rVV10 can choose the wrong magnetic order, or give one to a crystal that really has none."], "values": {"band_gap_eV": 1.09, "gap_type": "indirect", "valence_top_at": "near k = (0.32, 0.3, 0.28)", "conduction_bottom_at": "near k = (0.39, 0, 0)", "least_direct_gap_eV": 1.37, "least_direct_gap_at": "L", "band_gap_with_spin_orbit_eV": null}, "structure": {"cell": {"a": 7.917}, "sites": [["K", "4a", 0, 0, 0], ["Eu", "4b", 0.5, 0.5, 0.5], ["Hg", "4c", 0.25, 0.25, 0.25], ["Sb", "4d", 0.75, 0.75, 0.75]], "relaxed_in": "r²SCAN+rVV10", "starting_structure": "a calculated one from the Alexandria database"}, "ground_state": {"method": "r²SCAN+rVV10", "program": "our DFT code", "energy_above_hull_meV_per_atom": 48, "band_gap_eV": 0.41, "band_gap_with_spin_orbit_eV": 0.3, "magnetic_order": "ferromagnetic"}, "notes_on_the_results": {"notes": ["Both edges belong to the majority spin."]}, "run_times": {"this_property": ["Our DFT code, HSE06 single point with band energies (4 atoms, 4×4×4 k-mesh, bands at 3 k-points, spin-polarised): 66 s on 16 vCPUs (Intel Xeon)."]}}